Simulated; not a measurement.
{"formula": "Th2Se5", "space_group": "Pbcn", "property": "relaxed structure and ground state", "method": {"name": "PBE", "program": "VASP 6.6.1", "in_general": "The crystal is relaxed with density functional theory in VASP, a plane-wave PAW code, using PBE, a GGA functional, with spin. DFT starts from a learned potential's guess (PET-MAD or PET-OMat) where that lies near the starting structure, and from the starting structure too where the guess goes far. A few collinear magnetic orders are tried wherever a moment survives, and the relaxation keeps the starting symmetry unless such an order lowers it. All this is at 0 K, for perfectly ordered crystals, without zero-point energy, spin–orbit coupling, a Hubbard U or long-range dispersion forces. VASP gives the energies, forces and stresses, and our own optimiser moves the atoms and the cell, with the stress corrected for the finite cutoff."}, "notes": ["Thorium has no stable isotope, so this crystal is radioactive."], "structure": {"cell": {"a": 8.018, "b": 10.779, "c": 8.02}, "sites": [["Th", "8d", 0.2588, 0.1472, -0.009], ["Se", "4c", 0, 0.7501, 0.25], ["Se", "8d", 0.1132, 0.103, 0.3624], ["Se", "8d", 0.1303, 0.393, 0.1188]], "relaxed_in": "PBE", "starting_structure": "a measured one from the Crystallography Open Database", "before_relaxation": {"space_group": "Pbcn", "cell": {"a": 7.922, "b": 10.715, "c": 7.938}, "sites": [["Th", "8d", 0.245, 0.147, 0.007], ["Se", "4c", 0, 0.755, 0.25], ["Se", "8d", 0.1, 0.112, 0.372], ["Se", "8d", 0.14, 0.4, 0.129]]}}, "values": {"volume_Å3_per_atom": 24.76, "density_g_per_cm3": 8.23, "formation_energy_eV_per_atom": -1.543, "band_gap_eV": 0.62, "least_direct_gap_eV": 0.66, "magnetic_order": "none"}, "measured": ["Measured at an unlisted temperature: a = 7.922 Å, b = 10.715 Å and c = 7.938 Å (Zeitschrift für Kristallographie 214, 341, 1999; COD 8103517). The relaxed volume is 2.9% larger. In the measured cell, the relaxed fractional coordinates put every atom within 0.17 Å of its measured place."], "notes_on_the_results": {"notes": ["Relaxed Th₂Se₅: space group Pbcn, 28 atoms in the primitive cell, 24.76 Å³ per atom, 8.23 g/cm³", "Neighbours: Th has 10 Se at 3.02 to 3.24 Å. Se1 has 4 Th (2 at 3.04 and 2 at 3.05 Å). Se2 has 2 Se at 2.56 and 2.91 Å and 4 Th at 3.06 to 3.24 Å. Se3 has 2 Se at 2.91 and 2.97 Å and 4 Th (1 at 3.02, 1 at 3.06 and 2 at 3.14 Å).", "DFT ends in this structure both from the starting structure and from a learned potential's guess.", "Formation energy: −1.543 eV per atom, from fcc Th (space group Fm-3m) and trigonal Se (space group P3_121).", "Magnetism: no moments survive from a start with parallel spins.", "Band gap (PBE): 0.62 eV, indirect, from a point near k = (0.44, 0.49, 0.06) to a point near k = (0.33, 0.04, 0.17). At their nearest, the two edges' k-points lie 0.29 Å⁻¹ apart. The least direct gap is 0.66 eV, at a point near k = (0.41, 0, 0.09). Here k is in the reciprocal axes of the conventional cell."]}, "run_times": {"this_calculation": ["The learned potential PET-MAD, first guess at the structure, which DFT may not use (28 atoms): 11 s on 4 vCPUs (Intel Xeon).", "VASP, PBE single point, 3 runs (28 atoms): from 2.3 min (8 k-points, spin-polarised, light settings) to 4.7 min (32 k-points) on 32 vCPUs, summing to 10 min.", "The learned potential PET-OMat, finite-difference Hessian to precondition DFT's relaxation, 6 runs (28 atoms): 9 to 10 s each on 4 vCPUs (AMD EPYC), summing to 55 s.", "VASP, PBE relaxation, 6 runs (28 atoms): from 3.7 min (3×3×3 k-mesh, 4 steps) to 8.4 min (36 k-points, 6 steps) on 32 vCPUs, summing to 34 min.", "VASP, PBE single point with band energies (28 atoms, 36 k-points, bands at 456 k-points): 24 min on 32 vCPUs (Intel Xeon).", "Together these used 37 vCPU-hours."]}}